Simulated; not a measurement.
{"formula": "Fe4Al13", "space_group": "C2/m", "property": "sound speeds, the Debye temperature, and rough estimates of the thermal conductivity", "method": {"name": "Christoffel's equation for sound, starting from the crystal as relaxed in optB86b-vdW", "program": "VASP 6.6.1", "run_in": "optB86b-vdW", "by_quantity": ["Debye temperature, longitudinal speed of sound, transverse speed of sound: optB86b-vdW, from the elastic constants"], "in_general": "The elastic constants, from strained cells in the ground state's own method, give the speeds and the Debye temperature. Cahill's model gives the conductivity of a glass, and Slack's formula a rough one for the crystal, with no scattering calculated and the anharmonicity guessed from Poisson's ratio. In our test on 51 measured crystals, with r²SCAN's elastic constants, Slack's was typically off by a factor of 2.6, either way. The ground state's own program gives the stresses. Our own scripts fit the elastic constants to them, and apply the published formulas."}, "caution": "Some of these results are doubtful; see the notes after them.", "values": {"longitudinal_sound_speed_of_a_polycrystal_in_km/s": 7.6, "shear_sound_speed_of_a_polycrystal_in_km/s": 4.43, "Debye_mean_of_the_sound_speeds_in_km/s": 4.9, "highest_sound_speed_in_any_direction_in_km/s": 8.02, "lowest_sound_speed_in_any_direction_in_km/s": 4.04, "acoustic_impedance_of_a_polycrystal_in_MRayl": 30.0, "Debye_temperature_from_the_elastic_constants_in_K": 603, "least_lattice_thermal_conductivity_at_300_K_by_Cahill's_model_in_W/(m_K)": 1.24, "lattice_thermal_conductivity_at_300_K_by_Slack's_formula_in_W/(m_K)": null}, "structure": {"cell": {"a": 15.366, "b": 7.999, "c": 12.389, "beta": 107.69}, "sites": [["Fe", "4i", 0.0979, 0, 0.5147], ["Fe", "4i", 0.0987, 0, 0.8763], ["Fe", "4i", 0.4092, 0, 0.5121], ["Fe", "4i", 0.4148, 0, 0.1173], ["Fe", "8j", 0.18, 0.2928, 0.2221], ["Al", "2a", 0, 0, 0], ["Al", "4h", 0, 0.2498, 0.5], ["Al", "4i", 0.0215, 0, 0.6701], ["Al", "4i", 0.1771, 0, 0.219], ["Al", "4i", 0.1958, 0, 0.7278], ["Al", "4i", 0.2589, 0, 0.5376], ["Al", "4i", 0.2628, 0, 0.9658], ["Al", "4i", 0.4123, 0, 0.7115], ["Al", "4i", 0.4262, 0, 0.9197], ["Al", "4i", 0.4349, 0, 0.3268], ["Al", "8j", 0.0077, 0.2332, 0.17], ["Al", "8j", 0.1319, 0.2116, 0.3902], ["Al", "8j", 0.137, 0.2187, 0.0221], ["Al", "8j", 0.178, 0.2803, 0.8344], ["Al", "8j", 0.1854, 0.2822, 0.6108]], "relaxed_in": "optB86b-vdW", "starting_structure": "a calculated one from the Materials Project"}, "notes_on_the_results": {"notes": ["Sound, from the elastic constants by VASP's optB86b-vdW: in a polycrystal 7.60 km/s lengthwise and 4.43 in shear, from a bulk modulus of 125 GPa, a shear modulus of 77.4 GPa and a density of 3.94 g/cm³. Its acoustic impedance is 30.0 MRayl.", "The three waves' speeds in km/s are 7.84, 4.43 and 4.39 along a; 7.61, 4.43 and 4.04 along b; 8.01, 4.40 and 4.08 along c. Over all directions they range from 4.04 to 8.02.", "Debye temperature: 603 K, from a mean speed of 4.90 km/s, which is over the single crystal's directions and weights the slowest waves most.", "Cahill's model gives 1.24 W/(m K) at 300 K for the conductivity that its lattice would have as a glass, which is roughly the least that it could have.", "In optB86b-vdW it is a metal, whose electrons carry and scatter heat, so Slack's estimate is left out.", "A strain moves atoms by up to 0.08 Å, so a constant may depend on the strain's size."]}, "run_times": {"this_calculation": ["The learned potential PET-OMat, finite-difference Hessian to precondition DFT's relaxation, 9 runs (51 atoms): 21 to 36 s each on 4 vCPUs, summing to 4.5 min.", "VASP, optB86b-vdW relaxation in a fixed cell for the elastic constants, 9 runs (51 atoms, 245 k-points): from 80 min (3 steps) to 12 h (9 steps) on 32 vCPUs, summing to 46 h.", "VASP, optB86b-vdW single point for the elastic constants (51 atoms, 245 k-points): 69 min on 32 vCPUs (Intel Xeon).", "Together these used 1525 vCPU-hours."]}}